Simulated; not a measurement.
{"formula": "Ca2Fe2Si2N", "space_group": "C2/m", "property": "orbital make-up of the electronic states", "method": {"name": "r²SCAN, with Löwdin's projections of the states", "program": "our DFT code", "known_error": "In our tests on 61 crystals, our DFT code and VASP agreed within 0.05 eV on a centre and 1 point on a share nine times in ten, but another choice of orbitals often changes a share by 10 to 60% of itself, and typically moves a centre by 0.1 eV, or by 0.3 for an early metal's d and 0.7 for a metal's p."}, "notes": ["Our DFT code projects the states on free atoms' orbitals, made orthogonal by Löwdin's method, and our own script averages over energy, so counts and shares are approximate.", "A shell's centre is the mean energy of the middle 80% of its filled states, over all its element's atoms, and its marks are the means around their 10% and 90% points. Its count includes its share of the bonds, so a formally empty shell has one too.", "What a shell has below the lowest energy that is counted, as in the 2s bands of N, O and F, is left out, so its count can be short.", "Energies are from the Fermi level, and states are counted down to −12 eV. A shell may have gaps between its marks, so its centre is a mean and needn't be a level. Weight in a distant band can pull a mark far out, and the centre too.", "Densities of states are of both spins, and are converged to about 5%, except beside narrow peaks and in dips. Those at the Fermi level are averaged over about 0.1 eV, so beside a steep edge they take in its tail.", "The rest of the states lies in shells that aren't named, such as most elements' outer s, or in no orbital, as between the atoms. Most metals' empty p shells aren't projected on, so their neighbours' counts and shares take in part of that weight.", "The empty d shell of Ca is projected on for the shares, and not for the counts.", "The d shell of Ca is wide enough to take in part of the neighbours' states, so its weight at the Fermi level can be too high.", "The remaining notes are on the crystal's structure and ground state.", "r²SCAN can give a metal moments that are too large, or that the real one lacks, and can choose the wrong order."], "caution": "The crystal's structure or ground state is in some doubt; see the notes after the results.", "values": {"filled_shells": {"Fe 3d": {"electrons_per_atom": 6.7, "centre_eV": -2.6, "lower_mark_eV": -4.9, "upper_mark_eV": -0.6}, "Si 3p": {"electrons_per_atom": 3.5, "centre_eV": -2.77, "lower_mark_eV": -5.4, "upper_mark_eV": -0.8}, "N 2p": {"electrons_per_atom": 4.4, "centre_eV": -4.25, "lower_mark_eV": -5.6, "upper_mark_eV": -1.7}}, "states_at_the_fermi_level_per_eV_per_atom": 0.36, "mean_states_per_eV_per_atom_in_ranges_from_the_fermi_level": {"−1.5 to 0 eV": 0.62, "−0.3 to 0 eV": 0.46, "0 to 0.3 eV": 0.33, "0 to 1.5 eV": 0.47}, "shares_at_the_fermi_level_percent": {"Fe 3d": 51, "Si 3p": 21, "Ca 3d": 15, "N 2p": 4, "the rest": 9}, "states_at_the_fermi_level_per_eV_per_atom_of_its_element": {"Ca 3d": 0.19, "Fe 3d": 0.65, "Si 3p": 0.26, "N 2p": 0.11}}, "structure": {"cell": {"a": 10.853, "b": 3.913, "c": 6.983, "beta": 130.63}, "sites": [["Ca", "4i", 0.4363, 0, 0.7131], ["Fe", "4i", 0.1974, 0, 0.0879], ["Si", "4i", 0.1496, 0, 0.7042], ["N", "2a", 0, 0, 0]], "relaxed_in": "r²SCAN", "starting_structure": "a calculated one, made by putting other elements into a structure from the Materials Project or the Crystallography Open Database and relaxing it with the learned potential PET-OMat"}, "ground_state": {"method": "r²SCAN", "program": "our DFT code", "energy_above_hull_meV_per_atom": 106, "magnetic_order": "antiferromagnetic"}, "notes_on_the_results": {"notes": ["Within 1.5 eV of the Fermi level the density of states, per eV and atom and averaged over about 0.1 eV, is highest (0.83) at −1.25 eV. Within 1.5 eV of the Fermi level it is lowest (0.22) at +0.45 eV.", "The remaining notes are on the crystal's structure and ground state.", "In its magnetic order, a distortion strains the crystal by up to 0.3% and shifts atoms by up to 0.01 Å, which is averaged out in the structure that is given."]}, "run_times": {"this_property": ["Our DFT code, r²SCAN single point with density of states, 2 runs (14 atoms, 245 k-points, 1,560-point k-mesh for the density of states, spin-polarised): 2.3 to 2.5 min each on 16 vCPUs (AMD EPYC).", "Of these, the runs added for the analysis of the shells (methods run: r²SCAN) used 39 vCPU-minutes.", "Of these, the runs added for the analysis of the Fermi level (methods run: r²SCAN) used 37 vCPU-minutes.", "A calculation may also rest on runs that weren't added for it."]}}